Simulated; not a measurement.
{"formula": "MnNi9Zn2", "space_group": "P4/mmm", "property": "Bader charges", "method": {"name": "r²SCAN, with Bader's analysis of the density", "program": "our DFT code", "known_error": "In our tests on over 100 crystals, our DFT code's and VASP's mean charges of an element differed by 0.01 e in the median, and by about 0.3 e at most, in perchlorates, where our DFT code's match a calculation with all the electrons."}, "notes": ["Sites are numbered by element in the order of the structure's list, and are given only where an element's atoms differ by 0.05 e or more.", "A Bader charge is not an oxidation state: in a salt it's usually smaller, and in an alloy it also counts how the atoms share the space.", "Our own script averages the atoms' charges, and gives any maximum of the density on a bond between two like atoms of a non-metal or metalloid to those atoms.", "Electrons between the atoms, as in an electride, count as an atom's unless the density has a maximum there.", "The remaining notes are on the crystal's structure and ground state.", "r²SCAN can give a metal moments that are too large, or that the real one lacks, and can choose the wrong order."], "caution": "The crystal's structure or ground state is in some doubt; see the notes after the results.", "structure": {"cell": {"a": 3.542, "c": 10.563}, "sites": [["Mn", "1a", 0, 0, 0], ["Ni", "1c", 0.5, 0.5, 0], ["Ni", "2e", 0, 0.5, 0.5], ["Ni", "2h", 0.5, 0.5, 0.3331], ["Ni", "4i", 0, 0.5, 0.1673], ["Zn", "2g", 0, 0, 0.3346]], "relaxed_in": "r²SCAN", "starting_structure": "a calculated one from the Alexandria database"}, "values": {"mean_charges_e": {"Mn": 0.69, "Ni": -0.15, "Zn": 0.31}, "charges_of_unlike_sites_e": {"Ni1": -0.21, "Ni2": -0.11, "Ni3": -0.11, "Ni4": -0.17}, "mean_basin_volumes_Å3": {"Mn": 10.0, "Ni": 11.3, "Zn": 10.4}}, "ground_state": {"method": "r²SCAN", "program": "our DFT code", "energy_above_hull_meV_per_atom": 18, "magnetic_order": "ferromagnetic", "kind_of_order_is_decided_in_this_method": false}, "notes_on_the_results": {"notes": ["The remaining notes are on the crystal's structure and ground state.", "The magnetic order is undecided, since the lowest states are too close to rank with confidence."]}, "run_times": {"this_property": ["Our DFT code, r²SCAN single point with Bader charges (12 atoms, 784 k-points, spin-polarised): 47 s on 16 vCPUs (AMD EPYC)."]}}